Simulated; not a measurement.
{"formula": "C7H6CuMo2N4O7", "space_group": "P-1", "property": "band gap", "method": {"name": "HSE06, without phonons or spin–orbit coupling", "program": "dft", "known_error": "In our tests on nine magnetic oxides of copper, HSE06's gap was always wider than the measured one, by 1.4 eV on average."}, "notes": ["Excitations within a partly filled d shell can absorb light far below this gap.", "Coordinates of k are in the reciprocal axes of the conventional cell.", "The remaining notes are on the crystal's structure and ground state.", "r²SCAN binds monovalent Cu in oxides too weakly against divalent Cu and the metal, by about 0.1 eV for each Cu atom in our test against measurement. So it makes Cu₂O unstable against CuO and Cu, though the real one is stable.", "r²SCAN+rVV10 can choose the wrong magnetic order, or give one to a crystal that really has none."], "structure": {"cell": {"a": 5.088, "b": 9.415, "c": 12.194, "alpha": 110.54, "beta": 94.09, "gamma": 90.74}, "sites": [["Cu", "2i", 0.2483, 0.0719, 0.1193], ["Mo", "2i", 0.1728, 0.0662, 0.7229], ["Mo", "2i", 0.3713, 0.1177, 0.4395], ["C", "2i", 0.0361, 0.6557, 0.7192], ["C", "2i", 0.0667, 0.5007, 0.6646], ["C", "2i", 0.1963, 0.7355, 0.0229], ["C", "2i", 0.2744, 0.5477, 0.2335], ["C", "2i", 0.306, 0.3926, 0.182], ["C", "2i", 0.3114, 0.6096, 0.9486], ["C", "2i", 0.4958, 0.3281, 0.0991], ["O", "2i", 0.0436, 0.1605, 0.4126], ["O", "2i", 0.0543, -0.0029, 0.8297], ["O", "2i", 0.1227, 0.8777, 0.3373], ["O", "2i", 0.3148, 0.2409, 0.8062], ["O", "2i", 0.3398, 0.0447, 0.5685], ["O", "2i", 0.4883, 0.9265, 0.7078], ["O", "2i", 0.485, 0.7069, 0.4841], ["N", "2i", 0.0913, 0.5949, 0.3092], ["N", "2i", 0.1516, 0.2926, 0.2077], ["N", "2i", 0.3136, 0.8637, 0.0194], ["N", "2i", 0.4991, 0.175, 0.055], ["H", "2i", 0.0354, 0.7421, 0.077], ["H", "2i", 0.0832, 0.716, 0.3442], ["H", "2i", 0.1642, 0.738, 0.7037], ["H", "2i", 0.2137, 0.4527, 0.603], ["H", "2i", 0.2662, 0.4907, 0.9303], ["H", "2i", 0.3942, 0.6338, 0.2174]], "relaxed_in": "r²SCAN+rVV10", "starting_structure": "a measured one from the Crystallography Open Database"}, "values": {"band_gap_eV": 2.98, "gap_type": "indirect", "valence_top_at": "Γ", "conduction_bottom_at": "zone-boundary point k = (0.5, −0.5, 0)", "least_direct_gap_eV": 3.2, "least_direct_gap_at": "zone-boundary point k = (0.5, −0.5, 0)", "sizes_of_the_largest_moments_within_atomic_spheres_μB": {"Cu": 0.73}}, "ground_state": {"method": "r²SCAN+rVV10", "program": "dft", "energy_above_hull_meV_per_atom": 199, "band_gap_eV": 1.8, "magnetic_order": "antiferromagnetic"}, "notes_on_the_results": {"notes": ["The remaining notes are on the crystal's structure and ground state.", "Its volume ends 7% smaller than in the measured structure from which it began. The calculation leaves out thermal and zero-point expansion."]}, "run_times": {"this_property": ["HSE06 single point with band energies (54 atoms, 16 k-points, bands at 5 k-points, spin-polarised): 95 s on 32 vCPUs (AMD EPYC)."]}}